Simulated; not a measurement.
{"formula": "CsCu2Cl3", "space_group": "Cmcm", "property": "electronic permittivity and Born charges", "method": {"name": "HSE06 perturbation theory, with the ions held, on the structure from r²SCAN+rVV10", "program": "dft", "known_error": "In our tests of HSE06 on 19 crystals without moments, the electronic permittivity was typically 2% from the measured one, and at worst 35% too low."}, "notes": ["The indices and the reflectance, at normal incidence, hold well below the gap and above the vibrations, and the polarisability is by Clausius and Mossotti's relation. A single permittivity is a mean over directions, and the single index and the reflectance follow from the mean electronic permittivity. The principal indices are listed lowest first, and the birefringence is their spread.", "Tensors have x along a and y in the plane of a and b, and a Born tensor is that of the atom at its site's listed position, with a row for each direction of the field. An element's sites are numbered in the structure's order.", "The remaining notes are on the crystal's structure and ground state.", "A real form can lie above another if it is made at high pressure or temperature. DFT can also misrank two forms, as r²SCAN puts rutile above anatase, and hcp Co above bcc.", "r²SCAN binds monovalent Cu in halides too weakly against divalent Cu and the metal, by 0.3 to 0.5 eV for each Cu atom in our tests against measurement. So it makes the real CuCl, CuBr and CuI unstable, and halides with less Cu too stable.", "r²SCAN+rVV10 puts Cu's and Ag's filled d levels too high, so such a compound's gap is typically 1 to 2 eV too narrow, and can close."], "caution": "Some of these results are doubtful; see the notes after them.", "structure": {"cell": {"a": 9.677, "b": 11.539, "c": 5.308}, "sites": [["Cs", "4c", 0, 0.1798, 0.25], ["Cu", "8e", 0.3352, 0, 0], ["Cl", "4c", 0, 0.6112, 0.25], ["Cl", "8g", 0.2177, 0.8745, 0.25]], "relaxed_in": "r²SCAN+rVV10", "starting_structure": "a measured one from the Crystallography Open Database"}, "values": {"electronic_permittivity": 3.12, "refractive_index": 1.77, "principal_refractive_indices": [1.722, 1.763, 1.812], "birefringence": 0.09, "reflectance_below_the_gap": 0.077, "electronic_polarisability_Å3_per_formula_unit": 14.6, "electronic_permittivity_tensor": [[3.11, 0, 0], [0, 2.97, 0], [0, 0, 3.28]], "born_charges_e": [{"site": "Cs", "mean": 1.41, "tensor": [[1.48, 0, 0], [0, 1.34, 0], [0, 0, 1.41]]}, {"site": "Cu", "mean": 0.89, "tensor": [[0.94, 0, 0], [0, 0.75, -0.07], [0, -0.02, 0.99]]}, {"site": "Cl1", "mean": -1.12, "tensor": [[-1.2, 0, 0], [0, -0.94, 0], [0, 0, -1.22]]}, {"site": "Cl2", "mean": -1.04, "tensor": [[-1.08, -0.26, 0], [-0.19, -0.94, 0], [0, 0, -1.08]]}]}, "ground_state": {"method": "r²SCAN+rVV10", "program": "dft", "energy_above_hull_meV_per_atom": 32, "magnetic_order": "none"}, "notes_on_the_results": {"notes": ["The structure's stability wasn't tested in HSE06. In r²SCAN+rVV10 a vibration at Γ is imaginary, at 32i cm⁻¹.", "The remaining notes are on the crystal's structure and ground state.", "Its volume ends 6% smaller than in the measured structure from which it began, which is beyond the usual error.", "The crystal lies 32 meV per atom above another structure of this formula, one built by analogy with a form of CsCu₂BrCl₂, in space group P-1."]}, "run_times": {"this_property": ["HSE06 single point (12 atoms, 16 k-points): 15 s on 16 vCPUs (AMD EPYC).", "HSE06 DFPT permittivity and Born charges with their ground state (12 atoms, 16 k-points, further k-points of its own for the field's response): 76 s on 16 vCPUs (AMD EPYC).", "Together these used 24 vCPU-minutes."]}}